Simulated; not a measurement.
{"formula": "Cu2HgGeS4", "space_group": "I-42m", "property": "point defect", "of": {"defect": "Ge on Cu's site"}, "method": {"name": "HSE06 supercell at one k-point, with the atoms held where r²SCAN left them after a search in PBEsol, and corrected for its size", "program": "VASP 6.6.1, with our DFT code for the band gap and the permittivities, our DFT code for the step to the valence-band top, and pydefect 0.10.1 for the correction", "known_error": "This sort of defect wasn't checked systematically, but donors' levels deeper than 0.1 eV were 0.3 eV from measured ones on average, and anion vacancies' 0.5 eV. Any check of this hybrid's levels against measurement, here or in the notes, used r²SCAN's step from the supercell's highest filled level to the valence-band top. None was repeated with the hybrid's own step, which is used here. That step is calculated in our DFT code, and is taken to be the same in VASP."}, "notes": ["Charges from +3 to +1 were calculated, in a supercell of 48 atoms whose images lie 10.2 Å apart. There, at one mean-value k-point, away from Γ, VASP relaxed eight defect structures with PBEsol, and then, with r²SCAN, the best at each charge that the defect held. A relaxation stops, often at its first step in the second functional, once it is predicted to gain under 4 meV more in the first or 8 meV in the second, and that gain is counted. One that runs out of steps may have up to 50 meV left. The size correction (after Kumagai and Oba) uses a static permittivity of 12.3 to 15.0 by axis, from our DFT code's perturbation theory with r²SCAN. That functional gives this crystal a direct gap of only 0.31 eV, so the permittivity is a rough one, from a coarse k-mesh that avoids the points of high symmetry.", "Only the nearest neighbours are listed, so longer bonds may be left out.", "A shallow level's depth isn't the hybrid's own, since the model takes its mass and permittivity from the study in r²SCAN.", "The remaining notes are on the crystal's structure and ground state.", "The ground state's two gaps alone don't show whether spin–orbit coupling has inverted the bands.", "r²SCAN puts Cu's and Ag's filled d levels too high, so such a compound's gap is typically 0.6 to 1.1 eV too narrow, and can close."], "values": {"host_band_gap_eV": 1.08, "stable_charges": [3, 1, 0], "further_charges_may_be_stable": true, "transition_levels": [{"charges": "+3/+1", "above_valence_band_eV": 0.22, "below_conduction_band_eV": 0.87}, {"charges": "+1/0", "above_valence_band_eV": 1.08, "below_conduction_band_eV": 0.0, "kind": "shallow donor"}]}, "structure": {"cell": {"a": 5.507, "c": 10.492}, "sites": [["Cu", "4d", 0, 0.5, 0.25], ["Hg", "2a", 0, 0, 0], ["Ge", "2b", 0, 0, 0.5], ["S", "8i", 0.2251, 0.2251, 0.365]], "relaxed_in": "r²SCAN", "starting_structure": "a measured one from the Crystallography Open Database"}, "ground_state": {"method": "r²SCAN", "program": "our DFT code", "energy_above_hull_meV_per_atom": 0, "magnetic_order": "none"}, "notes_on_the_results": {"notes": ["VASP then ran HSE06 on three of the defect's structures and on the perfect cell, with the atoms held. Those are the states that were stable in r²SCAN or might become so, and the hybrid hasn't tested any other charge. The valence-band top is the perfect cell's highest level, moved by HSE06's own step from its k-point to the true top, and the gap of 1.1 eV is HSE06's by our DFT code. These values leave out spin–orbit coupling, which narrows the ground state's gap by 0.03 eV. The step from the perfect cell's highest filled level to the valence-band top is 0.22 eV, by two HSE06 runs in our DFT code on r²SCAN's structures: the perfect supercell at its one k-point, and the crystal's own cell on a k-mesh. Having only one k-point shifts that level, usually downwards through the exact exchange, and counting the step from it cancels that error.", "As the Fermi level rises through the gap, the defect's charge goes from +3 to +1, then 0. (+3/+1) lies 0.22 eV above the valence-band top and 0.87 eV below the conduction-band bottom. It takes more than one electron at once, but there the charge +2 lies 0.07 eV higher, so near that a negative U isn't shown. (+1/0) is shallow: no supercell had that charge, and a hydrogen-like model with a calculated band mass of 0.12 free-electron masses binds it by under 0.01 eV. No negative state was found to be stable in the gap.", "Counting from the valence-band top, the study from r²SCAN's energies, in the same gap, has (+3/+2) at 0.32 eV; (+2/+1) at 0.33 eV; (+1/0) shallow, under 0.01 eV from the conduction-band bottom by a hydrogen-like model.", "At a charge of +3, it has 4 S at 2.30 Å, where Cu had 4 S at 2.30 Å. At a charge of +1, it has 4 S at 2.59 Å, where Cu had 4 S at 2.30 Å.", "No run was made at a charge of 0, so a deeper state there isn't ruled out. No run was made at a negative charge, since the search stops where PBEsol shows no level of the defect's own for more electrons, so such a state isn't ruled out. That near the valence-band top, and at so high a charge, (+3/+1) may not lie in the gap at all, given the error of the correction for the cell's size. Not every starting structure settled in the search for a distortion that traps an electron at a charge of +3, so a lower state at a charge of +2 may have been missed."]}, "run_times": {"this_property": ["Our DFT code, HSE06 single point with band energies (8 atoms, 5×5×5 k-mesh, bands at 2 k-points): 45 s on 16 vCPUs (AMD EPYC).", "Our DFT code, r²SCAN single point with band energies (8 atoms, 147 k-points, bands at 4 k-points): 6 s on 4 vCPUs (AMD EPYC).", "Our DFT code, r²SCAN DFPT permittivity and Born charges with their ground state (8 atoms, 75 k-points): 5.3 min on 4 vCPUs (AMD EPYC).", "Our DFT code, r²SCAN DFPT Γ-point phonons with their ground state (8 atoms, 75 k-points): 6.4 min on 16 vCPUs (AMD EPYC).", "pydefect, finite-size charge corrections, 20 runs: 2 to 3 s each on 4 vCPUs (Intel Xeon), summing to 42 s.", "Our DFT code, HSE06 single point of the perfect supercell for the step to the valence-band top (48 atoms, 1 k-point): 60 s on 16 vCPUs (Intel Xeon).", "Our DFT code, HSE06 single point with band edges for the step to the valence-band top (8 atoms, 125 k-points): 37 s on 16 vCPUs (Intel Xeon).", "Its runs, timed or not, include those on the perfect crystal, and the semilocal search for the defect's structures."]}}